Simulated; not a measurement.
{"formula": "ZnMnO(PO4)", "space_group": "C2/c", "property": "magnetic ground state among collinear orders", "method": {"name": "r²SCAN+U (U = 1.7 eV on Mn)", "program": "dft", "known_error": "On oxides and halides with a U in our tests, it told rightly whether a magnet has a net moment or is an antiferromagnet in 158 of 184, missed measured ordered moments by 0.3 μB on average, and gave an order to 10 of 11 that really have none. Its competing phases and elements may have used one too. Put on one zero, their energies agreed within 0.13 meV per atom in nine of ten, but about one magnetic run in fifty ended in another state."}, "notes": ["The moments are spins alone, and a site's is that within a sphere whose radius is about 0.4 of its atom's shortest bond.", "In our tests on oxides, the gap in r²SCAN with a U missed measured ones by 0.5 eV on average, and was about as often too wide as too narrow."], "caution": "Some of these results are doubtful; see the notes after them.", "values": {"magnetic_order": "antiferromagnetic", "kind_of_order_is_decided_in_this_method": true, "net_moment_μB_per_formula_unit": 0.0, "site_moments_μB": {"Mn": [3.3, -3.3]}, "list_of_orders": [{"order": "the ground state's order (spins opposed in none of the Mn–Mn pairs at 3.42 Å and all at 5.49 Å)", "energy_meV_per_magnetic_atom": -2.4}, {"order": "parallel spins", "energy_meV_per_magnetic_atom": 0}, {"order": "spins opposed in none of the Mn–Mn pairs at 3.42 Å and half at 5.49 Å", "energy_meV_per_magnetic_atom": 2.0}, {"order": "spins opposed in half of the Mn–Mn pairs at 3.42 Å and all at 5.49 Å", "energy_meV_per_magnetic_atom": 3.5}, {"order": "spins opposed in all of the Mn–Mn pairs at 3.42 Å and half at 5.49 Å", "energy_meV_per_magnetic_atom": 5.7}]}, "structure": {"cell": {"a": 7.172, "b": 8.32, "c": 6.834, "beta": 117.61}, "sites": [["Zn", "4e", 0, 0.3109, 0.25], ["Mn", "4a", 0, 0, 0], ["P", "4e", 0, 0.6339, 0.25], ["O", "4e", 0, 0.0851, 0.25], ["O", "8f", 0.0171, 0.2617, 0.5751], ["O", "8f", 0.1847, 0.4898, 0.8542]], "relaxed_in": "r²SCAN+U (U = 1.7 eV on Mn)", "starting_structure": "a calculated one from the Materials Project"}, "ground_state": {"method": "r²SCAN+U", "program": "dft", "energy_above_hull_meV_per_atom": 25}, "notes_on_the_results": {"notes": ["By their coarse meshes of k-points, the list's energies can be several meV off.", "Spins are parallel out to 3.42 Å, and opposed in all of the Mn–Mn pairs at 5.49 Å and in all at 5.52 Å. The spins form alternating (010) layers, 4.2 Å apart.", "This is the lowest state found from eight collinear starts. The list's distances and energies, per Mn, are from rougher runs with fewer k-points, on the structure relaxed from parallel spins. With the full k-points, and relaxed only where that promised a gain, this state lies 2.4 meV per Mn below parallel spins. Relaxing this order promised next to no gain, so its structure is the one to which the parallel start relaxed. The list leaves out further states, from +4.9 up.", "The electrons with a U may settle in several states, and this is the lowest that a search found in this cell."]}}